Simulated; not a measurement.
{"pair": "Co–Ag", "atomic_numbers": [27, 47], "series": ["Short-range repulsion between Co and another atom", "Short-range repulsion between Ag and another atom"], "about": "The energy of two neutral atoms as they're pushed together, over that of the separate atoms in the same method. It sets how an ion scatters and slows in plasma etching, sputtering and implantation. Each value is that of the lowest electronic state found with the nuclei at rest. A real collision can be too fast to stay in that state, and can eject electrons, and in a solid the neighbours change the last few eV.", "method": "All-electron calculations in PySCF, spin-unrestricted, with scalar relativity (spin-free X2C), Gaussian nuclei, density fitting and no spin–orbit coupling. The basis is Dyall's uncontracted all-electron triple-zeta one, to which we added even-tempered diffuse functions, and d and f functions in its gaps. It has no counterpoise correction. Of the functionals, r²SCAN is the main one, and only ωB97M-V has a term for dispersion.", "search": "At each distance r²SCAN searched the spins and the numbers of filled σ, π, δ and φ orbitals, in the like double-zeta basis, with real orbitals and the symmetry C2v. It moved one electron at a time, tried the neighbouring distances' configurations and orbitals, and tried opposite spins on the two atoms. The other methods ranked up to twelve of its configurations within 2 eV of its lowest, in that basis. Its own lowest few and each of theirs were then run in the triple-zeta basis, where each method gives its lowest. They all start from r²SCAN's orbitals, so they can miss a state that it puts higher or lacks, as where Hartree–Fock would part the two spins further, or slide into another of the same symmetry. No solution's stability was tested, so one may be a saddle point, and too high. For each free atom, up to eight within 2 eV were run in every method. A d-block atom was also run from every high-spin filling of its s and d orbitals, and of their hybrids. Under about 100 eV, Hartree–Fock then made a like search of its own for the pair, and gives the lower of its two results. MP2 and CCSD(T) weren't run on that search's states.", "correlated_methods": "CCSD(T) is unrestricted MP2 in the triple-zeta basis, plus the difference between CCSD(T) and MP2 in the double-zeta one, without its highest empty orbitals. For the pair it's the lowest over the configurations that are lowest in r²SCAN, ωB97M-V or MP2. A run with an amplitude over 0.6 has broken down, and isn't counted, for the pair or for an atom. CCSD(T) also needs the same Hartree–Fock determinant in both bases. So under 100 eV it isn't given where a jump in the difference between their MP2 correlation energies suggests otherwise, as at about 0.2% of points. MP2 and CCSD(T) correlate the outer 36 of the 74 electrons, and are given only at distances where a gap still lies between those and the rest. In MP2 tests of four heavy pairs that freeze shallow shells, that raised the repulsion by up to 4% at 20 to 110 eV, and by up to 16% at a few eV.", "formulas": "ZBL, Kr–C and Molière aren't calculations of this pair. They're the general screened Coulomb formulas that simulators of sputtering and implantation use, with the last two on Firsov's screening length, as in SDTrimSP's manual (Mutzke et al., report IPP 2019-02).", "numerical_checks": "A sample of 89 pairs was searched again, about twice as widely. Atoms with open d shells are the hardest to search, and there is one such atom in 39 of those pairs, and two in 14. Of the sample's 1845 distances, the second search was over 0.05 eV lower at 5 (at worst by 0.08 eV, for Mg–La at 2.2 Å, or 4% of its energy of 2.11 eV), and the first at 4 (at worst by 0.12 eV, for Br–Zr at 2 Å, or 7.1% of its energy of -1.67 eV). At 24 test geometries of 12 pairs, a much finer grid, exact integrals on the same density, and dropping fewer nearly dependent functions each moved r²SCAN's repulsion by at most 0.004 eV, and at most 0.7%.", "lab_check": "This sort of pair hasn't been checked against measurements, which we have only for pairs of noble gases. Pairs of noble gases missed our check against 26 curves of 14 pairs, which were fitted to the scattering of fast beams between 1954 and 1974, and mostly come from one review (Leonas, Sov. Phys. Usp. 15, 266 (1973)). At the middles of those curves, from 0.4 to 78 eV, r²SCAN's closest approach is off by a mean 5.4% (the mark was 5%, the signed mean is +3.7% and the worst 13%), CCSD(T)'s by 5.4% and the ZBL formula's by 9.7%. In its changes between pairs, of a mean 0.61 Å, r²SCAN is off by 21% (the mark was a third), with the right sign in 219 of the 222 over 0.1 Å.", "doubts": ["CCSD(T) puts the free Co atom's configuration that is lowest in r²SCAN 0.6 eV over another. So the two methods' curves end in unlike atoms, and r²SCAN's last few eV are less sure, as are the formulas' errors against them.", "Some of these results are doubtful; see the notes after them."], "free_atoms_in_r²SCAN": {"Co": {"spin": 3, "highest_filled_level_eV": -4.22}, "Ag": {"spin": 1, "highest_filled_level_eV": -4.94}}, "energies_eV": [{"distance_Å": 0.3, "r²SCAN": 8082.3, "LDA": 8062.5, "PBE0": 8077.7, "ωB97M-V": 8082.3, "Hartree–Fock": 8089.3, "MP2": 8086.2, "CCSD(T)": 8086.5, "ZBL": 8203.6, "Kr–C": 7978.8, "Molière": 8356.3}, {"distance_Å": 0.35, "r²SCAN": 5431.9, "LDA": 5415.8, "PBE0": 5428.6, "ωB97M-V": 5432.1, "Hartree–Fock": 5437.7, "MP2": 5435.0, "CCSD(T)": 5435.1, "ZBL": 5525.9, "Kr–C": 5384.7, "Molière": 5883.6}, {"distance_Å": 0.4, "r²SCAN": 3773.8, "LDA": 3759.9, "PBE0": 3771.0, "ωB97M-V": 3774.1, "Hartree–Fock": 3778.8, "MP2": 3776.9, "CCSD(T)": 3776.6, "ZBL": 3850.7, "Kr–C": 3750.1, "Molière": 4275.1}, {"distance_Å": 0.45, "r²SCAN": 2710.6, "LDA": 2698.7, "PBE0": 2708.7, "ωB97M-V": 2711.5, "Hartree–Fock": 2716.7, "MP2": 2713.7, "CCSD(T)": 2713.7, "ZBL": 2757.4, "Kr–C": 2678.5, "Molière": 3177.2}, {"distance_Å": 0.5, "r²SCAN": 1989.0, "LDA": 1979.3, "PBE0": 1988.0, "ωB97M-V": 1990.6, "Hartree–Fock": 1996.1, "MP2": 1991.9, "CCSD(T)": 1992.6, "ZBL": 2018.8, "Kr–C": 1953.7, "Molière": 2400.8}, {"distance_Å": 0.6, "r²SCAN": 1045.8, "LDA": 1038.9, "PBE0": 1045.0, "ωB97M-V": 1046.9, "Hartree–Fock": 1049.4, "MP2": 1046.8, "CCSD(T)": 1047.1, "ZBL": 1140.0, "Kr–C": 1093.4, "Molière": 1419.8}, {"distance_Å": 0.7, "r²SCAN": 576.1, "LDA": 571.0, "PBE0": 575.9, "ωB97M-V": 577.4, "Hartree–Fock": 579.9, "MP2": 576.4, "CCSD(T)": 577.1, "ZBL": 678.4, "Kr–C": 644.8, "Molière": 867.1}, {"distance_Å": 0.8, "r²SCAN": 338.0, "LDA": 333.8, "PBE0": 338.1, "ωB97M-V": 339.3, "Hartree–Fock": 342.5, "MP2": 337.7, "CCSD(T)": 338.9, "ZBL": 419.7, "Kr–C": 395.4, "Molière": 541.4}, {"distance_Å": 0.9, "r²SCAN": 208.2, "LDA": 204.4, "PBE0": 208.6, "ωB97M-V": 209.6, "Hartree–Fock": 213.9, "MP2": 207.3, "CCSD(T)": 209.2, "ZBL": 267.6, "Kr–C": 249.6, "Molière": 343.6}, {"distance_Å": 1.0, "r²SCAN": 131.8, "LDA": 128.3, "PBE0": 132.4, "ωB97M-V": 133.3, "Hartree–Fock": 138.1, "MP2": 131.3, "CCSD(T)": 133.2, "ZBL": 174.9, "Kr–C": 161.1, "Molière": 220.8}, {"distance_Å": 1.1, "r²SCAN": 84.06, "LDA": 81.08, "PBE0": 84.95, "ωB97M-V": 85.71, "Hartree–Fock": 90.52, "MP2": 83.13, "CCSD(T)": 85.41, "ZBL": 116.8, "Kr–C": 105.7, "Molière": 143.4}, {"distance_Å": 1.2, "r²SCAN": 53.71, "LDA": 50.96, "PBE0": 54.65, "ωB97M-V": 55.29, "Hartree–Fock": 60.78, "MP2": 53.14, "CCSD(T)": 54.87, "ZBL": 79.53, "Kr–C": 70.24, "Molière": 93.87}, {"distance_Å": 1.3, "r²SCAN": 34.16, "LDA": 31.6, "PBE0": 35.18, "ωB97M-V": 35.77, "Hartree–Fock": 40.44, "MP2": 33.59, "CCSD(T)": 35.31, "ZBL": 55.07, "Kr–C": 47.16, "Molière": 61.88}, {"distance_Å": 1.4, "r²SCAN": 21.64, "LDA": 19.26, "PBE0": 22.63, "ωB97M-V": 23.2, "Hartree–Fock": 26.94, "MP2": 21.58, "CCSD(T)": 22.65, "ZBL": 38.73, "Kr–C": 31.92, "Molière": 41.04}, {"distance_Å": 1.5, "r²SCAN": 13.46, "LDA": 11.35, "PBE0": 14.35, "ωB97M-V": 14.83, "Hartree–Fock": 18.2, "MP2": 13.7, "CCSD(T)": 14.37, "ZBL": 27.64, "Kr–C": 21.75, "Molière": 27.36}, {"distance_Å": 1.6, "r²SCAN": 7.967, "LDA": 6.259, "PBE0": 8.829, "ωB97M-V": 9.223, "Hartree–Fock": 12.07, "MP2": 8.2, "CCSD(T)": 8.891, "ZBL": 19.99, "Kr–C": 14.89, "Molière": 18.32}, {"distance_Å": 1.8, "r²SCAN": 1.879, "LDA": 0.729, "PBE0": 2.584, "ωB97M-V": 2.855, "Hartree–Fock": 5.297, "MP2": 1.987, "CCSD(T)": 2.664, "ZBL": 10.82, "Kr–C": 7.08, "Molière": 8.305}, {"distance_Å": 2.0, "r²SCAN": -0.603, "LDA": -1.503, "PBE0": -0.024, "ωB97M-V": 0.156, "Hartree–Fock": 2.22, "MP2": -0.575, "CCSD(T)": 0.091, "ZBL": 6.097, "Kr–C": 3.411, "Molière": 3.812}, {"distance_Å": 2.2, "r²SCAN": -1.497, "LDA": -2.226, "PBE0": -1.022, "ωB97M-V": -0.914, "Hartree–Fock": 0.806, "MP2": -1.513, "CCSD(T)": -0.874, "ZBL": 3.543, "Kr–C": 1.661, "Molière": 1.768}], "closest_approach": {"about": "The turning point of a head-on collision with that energy in the centre-of-mass frame, by interpolating each method's energies.", "values": [{"energy_eV": 1, "distance_Å": {"r²SCAN": 1.852, "LDA": 1.784, "PBE0": 1.898, "ωB97M-V": 1.916, "Hartree–Fock": 2.16, "MP2": 1.857, "CCSD(T)": 1.906, "ZBL": 2.701, "Kr–C": 2.343, "Molière": 2.35}, "formulas'_errors_in_%_of_r²SCAN's_distance": {"ZBL": 45.9, "Kr–C": 26.5, "Molière": 26.9}, "of_the_methods_but_Hartree–Fock": {"spread_in_%_of_r²SCAN's_distance": 7.1, "against_ZBL": "all stop the atoms closer together"}}, {"energy_eV": 3, "distance_Å": {"r²SCAN": 1.747, "LDA": 1.696, "PBE0": 1.78, "ωB97M-V": 1.793, "Hartree–Fock": 1.933, "MP2": 1.753, "CCSD(T)": 1.783, "ZBL": 2.263, "Kr–C": 2.036, "Molière": 2.062}, "formulas'_errors_in_%_of_r²SCAN's_distance": {"ZBL": 29.6, "Kr–C": 16.5, "Molière": 18.0}, "of_the_methods_but_Hartree–Fock": {"spread_in_%_of_r²SCAN's_distance": 5.6, "against_ZBL": "all stop the atoms closer together"}}, {"energy_eV": 10, "distance_Å": {"r²SCAN": 1.558, "LDA": 1.523, "PBE0": 1.575, "ωB97M-V": 1.584, "Hartree–Fock": 1.646, "MP2": 1.563, "CCSD(T)": 1.577, "ZBL": 1.827, "Kr–C": 1.707, "Molière": 1.753}, "formulas'_errors_in_%_of_r²SCAN's_distance": {"ZBL": 17.2, "Kr–C": 9.5, "Molière": 12.5}, "of_the_methods_but_Hartree–Fock": {"spread_in_%_of_r²SCAN's_distance": 3.9, "against_ZBL": "all stop the atoms closer together"}}, {"energy_eV": 30, "distance_Å": {"r²SCAN": 1.329, "LDA": 1.311, "PBE0": 1.336, "ωB97M-V": 1.341, "Hartree–Fock": 1.373, "MP2": 1.325, "CCSD(T)": 1.337, "ZBL": 1.475, "Kr–C": 1.416, "Molière": 1.477}, "formulas'_errors_in_%_of_r²SCAN's_distance": {"ZBL": 11.0, "Kr–C": 6.6, "Molière": 11.2}, "of_the_methods_but_Hartree–Fock": {"spread_in_%_of_r²SCAN's_distance": 2.3, "against_ZBL": "all stop the atoms closer together"}}, {"energy_eV": 100, "distance_Å": {"r²SCAN": 1.061, "LDA": 1.054, "PBE0": 1.063, "ωB97M-V": 1.065, "Hartree–Fock": 1.076, "MP2": 1.059, "CCSD(T)": 1.064, "ZBL": 1.14, "Kr–C": 1.113, "Molière": 1.185}, "formulas'_errors_in_%_of_r²SCAN's_distance": {"ZBL": 7.4, "Kr–C": 4.9, "Molière": 11.7}, "of_the_methods_but_Hartree–Fock": {"spread_in_%_of_r²SCAN's_distance": 1.0, "against_ZBL": "all stop the atoms closer together"}}, {"energy_eV": 300, "distance_Å": {"r²SCAN": 0.824, "LDA": 0.821, "PBE0": 0.824, "ωB97M-V": 0.825, "Hartree–Fock": 0.827, "MP2": 0.824, "CCSD(T)": 0.824, "ZBL": 0.874, "Kr–C": 0.859, "Molière": 0.93}, "formulas'_errors_in_%_of_r²SCAN's_distance": {"ZBL": 6.1, "Kr–C": 4.3, "Molière": 12.9}, "of_the_methods_but_Hartree–Fock": {"spread_in_%_of_r²SCAN's_distance": 0.4, "against_ZBL": "all stop the atoms closer together"}}, {"energy_eV": 1000, "distance_Å": {"r²SCAN": 0.607, "LDA": 0.606, "PBE0": 0.607, "ωB97M-V": 0.607, "Hartree–Fock": 0.608, "MP2": 0.607, "CCSD(T)": 0.607, "ZBL": 0.624, "Kr–C": 0.616, "Molière": 0.671}, "formulas'_errors_in_%_of_r²SCAN's_distance": {"ZBL": 2.8, "Kr–C": 1.5, "Molière": 10.4}, "of_the_methods_but_Hartree–Fock": {"spread_in_%_of_r²SCAN's_distance": 0.2, "against_ZBL": "all stop the atoms closer together"}}, {"energy_eV": 3000, "distance_Å": {"r²SCAN": 0.4343, "LDA": 0.4336, "PBE0": 0.4341, "ωB97M-V": 0.4343, "Hartree–Fock": 0.4346, "MP2": 0.4344, "CCSD(T)": 0.4344, "ZBL": 0.437, "Kr–C": 0.4328, "Molière": 0.46}, "formulas'_errors_in_%_of_r²SCAN's_distance": {"ZBL": 0.6, "Kr–C": -0.3, "Molière": 5.9}, "of_the_methods_but_Hartree–Fock": {"spread_in_%_of_r²SCAN's_distance": 0.2, "against_ZBL": "all stop the atoms closer together"}}]}, "momentum_transfer_cross_section": {"about": "The classical scattering integral of 1 − cos θ over the impact area, at that energy in the centre-of-mass frame, by our own quadrature. A calculated curve counts only where it's positive, so the pair's attraction is left out. The nuclear stopping is the energy that the moving atom loses to one at rest, integrated over the impact area, and so is that area times half its loss in a head-on collision. It's for the elements' mean masses, and leaves out electronic stopping.", "values": [{"energy_eV": 100, "area_Å²": {"r²SCAN": 4.11, "LDA": 4.04, "PBE0": 4.13, "ωB97M-V": 4.14, "MP2": 4.09, "CCSD(T)": 4.13, "ZBL": 4.77, "Kr–C": 4.52, "Molière": 5.05}, "formulas'_errors_in_%_of_r²SCAN's_area": {"ZBL": 16.1, "Kr–C": 10.0, "Molière": 22.8}, "nuclear_stopping": {"Co on Ag": {"energy_in_the_laboratory_eV": 155, "eV_Å²": {"r²SCAN": 290.0, "ZBL": 337.0}}, "Ag on Co": {"energy_in_the_laboratory_eV": 283, "eV_Å²": {"r²SCAN": 531.0, "ZBL": 617.0}}}}, {"energy_eV": 300, "area_Å²": {"r²SCAN": 2.55, "LDA": 2.53, "PBE0": 2.55, "ωB97M-V": 2.56, "MP2": 2.55, "CCSD(T)": 2.56, "ZBL": 2.88, "Kr–C": 2.78, "Molière": 3.22}, "formulas'_errors_in_%_of_r²SCAN's_area": {"ZBL": 12.7, "Kr–C": 8.8, "Molière": 26.0}, "nuclear_stopping": {"Co on Ag": {"energy_in_the_laboratory_eV": 464, "eV_Å²": {"r²SCAN": 541.0, "ZBL": 610.0}}, "Ag on Co": {"energy_in_the_laboratory_eV": 849, "eV_Å²": {"r²SCAN": 991.0, "ZBL": 1120.0}}}}, {"energy_eV": 1000, "area_Å²": {"r²SCAN": 1.4, "LDA": 1.4, "PBE0": 1.4, "ωB97M-V": 1.4, "MP2": 1.4, "CCSD(T)": 1.4, "ZBL": 1.53, "Kr–C": 1.49, "Molière": 1.76}, "formulas'_errors_in_%_of_r²SCAN's_area": {"ZBL": 8.7, "Kr–C": 5.8, "Molière": 25.5}, "nuclear_stopping": {"Co on Ag": {"energy_in_the_laboratory_eV": 1546, "eV_Å²": {"r²SCAN": 992.0, "ZBL": 1080.0}}, "Ag on Co": {"energy_in_the_laboratory_eV": 2830, "eV_Å²": {"r²SCAN": 1820.0, "ZBL": 1970.0}}}}, {"energy_eV": 3000, "area_Å²": {"r²SCAN": 0.765, "LDA": 0.763, "PBE0": 0.765, "ωB97M-V": 0.766, "MP2": 0.766, "CCSD(T)": 0.766, "ZBL": 0.782, "Kr–C": 0.765, "Molière": 0.89}, "formulas'_errors_in_%_of_r²SCAN's_area": {"ZBL": 2.1, "Kr–C": -0.1, "Molière": 16.3}, "nuclear_stopping": {"Co on Ag": {"energy_in_the_laboratory_eV": 4639, "eV_Å²": {"r²SCAN": 1620.0, "ZBL": 1660.0}}, "Ag on Co": {"energy_in_the_laboratory_eV": 8491, "eV_Å²": {"r²SCAN": 2970.0, "ZBL": 3030.0}}}}]}, "electronic_states": {"about": "In r²SCAN. The screening is the energy as a share of the bare nuclei's repulsion. The spin is the excess of electrons with one spin over those with the other, or 2S. Where S² is well over S(S + 1), the determinant mixes several spin states, and its spin needn't be the true ground state's. Other methods' spins are given where their lowest configuration's differs. A dipole is positive if the second atom's end is. The next configuration's energy is over the lowest's, and is given only where one that was run lies within 1 eV. It has to differ in its numbers of σ, π, δ or φ electrons, or of doubly filled orbitals.", "values": [{"distance_Å": 0.3, "screening": 0.133, "electrons": "30 σ, 32 π, 12 δ", "spin": 0, "S²": 0.0, "highest_filled_level_eV": -5.63, "dipole_D": 1.08, "next_configuration_eV": 0.49, "starts_tried": 5}, {"distance_Å": 0.35, "screening": 0.104, "electrons": "30 σ, 32 π, 12 δ", "spin": 0, "S²": 0.0, "highest_filled_level_eV": -5.91, "dipole_D": 1.89, "starts_tried": 5}, {"distance_Å": 0.4, "screening": 0.0826, "electrons": "30 σ, 32 π, 12 δ", "spin": 0, "S²": 0.0, "highest_filled_level_eV": -5.85, "dipole_D": 2.36, "starts_tried": 8}, {"distance_Å": 0.45, "screening": 0.0668, "electrons": "30 σ, 32 π, 12 δ", "spin": 0, "S²": 0.0, "highest_filled_level_eV": -5.3, "dipole_D": 2.71, "next_configuration_eV": 0.52, "starts_tried": 12}, {"distance_Å": 0.5, "screening": 0.0544, "electrons": "30 σ, 32 π, 12 δ", "spin": 0, "S²": 0.9, "highest_filled_level_eV": -5.8, "dipole_D": 1.56, "spin_in_other_methods": {"Hartree–Fock": 2}, "starts_tried": 17}, {"distance_Å": 0.6, "screening": 0.0343, "electrons": "30 σ, 32 π, 12 δ", "spin": 0, "S²": 0.0, "highest_filled_level_eV": -4.69, "dipole_D": 1.32, "spin_in_other_methods": {"Hartree–Fock": 2}, "next_configuration_eV": 0.06, "starts_tried": 17}, {"distance_Å": 0.7, "screening": 0.0221, "electrons": "30 σ, 32 π, 12 δ", "spin": 0, "S²": 0.0, "highest_filled_level_eV": -4.73, "dipole_D": 1.26, "spin_in_other_methods": {"Hartree–Fock": 2}, "next_configuration_eV": 0.17, "starts_tried": 16}, {"distance_Å": 0.8, "screening": 0.0148, "electrons": "30 σ, 32 π, 12 δ", "spin": 0, "S²": 0.0, "highest_filled_level_eV": -4.83, "dipole_D": 1.18, "spin_in_other_methods": {"Hartree–Fock": 2}, "next_configuration_eV": 0.19, "starts_tried": 14}, {"distance_Å": 0.9, "screening": 0.0103, "electrons": "30 σ, 32 π, 12 δ", "spin": 0, "S²": 0.0, "highest_filled_level_eV": -4.72, "dipole_D": 1.39, "spin_in_other_methods": {"Hartree–Fock": 2}, "next_configuration_eV": 0.13, "starts_tried": 14}, {"distance_Å": 1.0, "screening": 0.00721, "electrons": "30 σ, 32 π, 12 δ", "spin": 0, "S²": 0.83, "highest_filled_level_eV": -4.58, "dipole_D": 0.86, "spin_in_other_methods": {"Hartree–Fock": 4, "MP2": 2}, "next_configuration_eV": 0.09, "starts_tried": 16}, {"distance_Å": 1.1, "screening": 0.00506, "electrons": "30 σ, 32 π, 12 δ", "spin": 0, "S²": 1.41, "highest_filled_level_eV": -4.41, "dipole_D": 0.56, "spin_in_other_methods": {"Hartree–Fock": 4, "MP2": 2, "CCSD(T)": 2}, "next_configuration_eV": 0.21, "starts_tried": 21}, {"distance_Å": 1.2, "screening": 0.00353, "electrons": "31 σ, 31 π, 12 δ", "spin": 2, "S²": 2.01, "highest_filled_level_eV": -3.71, "dipole_D": 0.54, "spin_in_other_methods": {"Hartree–Fock": 4}, "next_configuration_eV": 0.27, "starts_tried": 17}, {"distance_Å": 1.3, "screening": 0.00243, "electrons": "31 σ, 31 π, 12 δ", "spin": 2, "S²": 2.02, "highest_filled_level_eV": -3.76, "dipole_D": -0.19, "spin_in_other_methods": {"Hartree–Fock": 4, "MP2": 0}, "next_configuration_eV": 0.37, "starts_tried": 18}, {"distance_Å": 1.4, "screening": 0.00166, "electrons": "31 σ, 31 π, 12 δ", "spin": 2, "S²": 2.04, "highest_filled_level_eV": -3.64, "dipole_D": -0.54, "spin_in_other_methods": {"PBE0": 4, "Hartree–Fock": 4, "MP2": 0}, "next_configuration_eV": 0.24, "starts_tried": 20}, {"distance_Å": 1.5, "screening": 0.0011, "electrons": "31 σ, 31 π, 12 δ", "spin": 2, "S²": 2.03, "highest_filled_level_eV": -3.62, "dipole_D": -0.62, "spin_in_other_methods": {"Hartree–Fock": 4}, "next_configuration_eV": 0.19, "starts_tried": 21}, {"distance_Å": 1.6, "screening": 0.000698, "electrons": "31 σ, 32 π, 11 δ", "spin": 2, "S²": 2.02, "highest_filled_level_eV": -3.45, "dipole_D": -0.52, "spin_in_other_methods": {"Hartree–Fock": 4}, "next_configuration_eV": 0.03, "starts_tried": 24}, {"distance_Å": 1.8, "screening": 0.000185, "electrons": "31 σ, 32 π, 11 δ", "spin": 2, "S²": 2.02, "highest_filled_level_eV": -3.58, "dipole_D": -0.51, "spin_in_other_methods": {"Hartree–Fock": 4}, "next_configuration_eV": 0.08, "starts_tried": 23}, {"distance_Å": 2.0, "screening": -6.6e-05, "electrons": "31 σ, 32 π, 11 δ", "spin": 2, "S²": 2.03, "highest_filled_level_eV": -3.66, "dipole_D": -0.49, "spin_in_other_methods": {"Hartree–Fock": 4}, "next_configuration_eV": 0.04, "starts_tried": 24}, {"distance_Å": 2.2, "screening": -0.00018, "electrons": "31 σ, 32 π, 11 δ", "spin": 2, "S²": 2.03, "highest_filled_level_eV": -3.64, "dipole_D": -0.45, "spin_in_other_methods": {"Hartree–Fock": 4}, "next_configuration_eV": 0.0, "starts_tried": 25}]}, "convergence_with_the_basis": [{"distance_Å": 0.45, "r²SCAN_eV": {"double_zeta": 2752.1, "triple_zeta": 2710.6, "quadruple_zeta": 2703.4}, "triple_over_quadruple_in_%": 0.3}, {"distance_Å": 0.8, "r²SCAN_eV": {"double_zeta": 344.7, "triple_zeta": 338.0, "quadruple_zeta": 336.7}, "triple_over_quadruple_in_%": 0.4}, {"distance_Å": 1.3, "r²SCAN_eV": {"double_zeta": 34.77, "triple_zeta": 34.16, "quadruple_zeta": 34.08}, "triple_over_quadruple_in_%": 0.2}, {"distance_Å": 1.8, "r²SCAN_eV": {"double_zeta": 1.914, "triple_zeta": 1.879, "quadruple_zeta": 1.881}, "triple_over_quadruple_in_%": -0.1}], "against_VASP": {"about": "How close VASP's PAW files can come. These are other runs than those above: r²SCAN without spin and with Fermi smearing of 0.3 eV, for the pair and its atoms, so that both codes treat spin and occupations alike. The values are free energies. VASP had its PBE-made files, a cubic box of 11 Å and the stated cutoff. Its error is against PySCF with all electrons, and includes those of its frozen cores, its overlapping spheres, its cutoff and its box, and that of PySCF's basis. The box's reached 3.5% in tests with Cs, at 3 eV. VASP's error is given as a percentage only where the all-electron repulsion is over 3 eV. A null is a run that didn't converge or finish, as VASP's may not where its spheres overlap far.", "values": [{"distance_Å": 1.0, "all_electrons_eV": 130.0, "VASP_eV": {"Co and Ag at 400 eV": 32.26, "Co_pv and Ag_pv at 400 eV": 124.0, "Co_sv_GW and Ag_sv_GW at 900 eV": 158.7}, "error_in_%": {"Co and Ag at 400 eV": -75.2, "Co_pv and Ag_pv at 400 eV": -4.6, "Co_sv_GW and Ag_sv_GW at 900 eV": 22.1}}, {"distance_Å": 1.1, "all_electrons_eV": 82.36, "VASP_eV": {"Co and Ag at 400 eV": 22.11, "Co_pv and Ag_pv at 400 eV": 72.32, "Co_sv_GW and Ag_sv_GW at 900 eV": 91.76}, "error_in_%": {"Co and Ag at 400 eV": -73.2, "Co_pv and Ag_pv at 400 eV": -12.2, "Co_sv_GW and Ag_sv_GW at 900 eV": 11.4}}, {"distance_Å": 1.2, "all_electrons_eV": 51.93, "VASP_eV": {"Co and Ag at 400 eV": 17.3, "Co_pv and Ag_pv at 400 eV": 44.7, "Co_sv_GW and Ag_sv_GW at 900 eV": 55.04}, "error_in_%": {"Co and Ag at 400 eV": -66.7, "Co_pv and Ag_pv at 400 eV": -13.9, "Co_sv_GW and Ag_sv_GW at 900 eV": 6.0}}, {"distance_Å": 1.3, "all_electrons_eV": 32.45, "VASP_eV": {"Co and Ag at 400 eV": 14.1, "Co_pv and Ag_pv at 400 eV": 29.02, "Co_sv_GW and Ag_sv_GW at 900 eV": 33.61}, "error_in_%": {"Co and Ag at 400 eV": -56.5, "Co_pv and Ag_pv at 400 eV": -10.6, "Co_sv_GW and Ag_sv_GW at 900 eV": 3.6}}, {"distance_Å": 1.4, "all_electrons_eV": 20.04, "VASP_eV": {"Co and Ag at 400 eV": 11.12, "Co_pv and Ag_pv at 400 eV": 19.24, "Co_sv_GW and Ag_sv_GW at 900 eV": 20.49}, "error_in_%": {"Co and Ag at 400 eV": -44.5, "Co_pv and Ag_pv at 400 eV": -4.0, "Co_sv_GW and Ag_sv_GW at 900 eV": 2.2}}, {"distance_Å": 1.5, "all_electrons_eV": 12.08, "VASP_eV": {"Co and Ag at 400 eV": 8.148, "Co_pv and Ag_pv at 400 eV": 12.5, "Co_sv_GW and Ag_sv_GW at 900 eV": 12.25}, "error_in_%": {"Co and Ag at 400 eV": -32.5, "Co_pv and Ag_pv at 400 eV": 3.5, "Co_sv_GW and Ag_sv_GW at 900 eV": 1.5}}, {"distance_Å": 1.6, "all_electrons_eV": 6.886, "VASP_eV": {"Co and Ag at 400 eV": 5.358, "Co_pv and Ag_pv at 400 eV": 7.543, "Co_sv_GW and Ag_sv_GW at 900 eV": 6.977}, "error_in_%": {"Co and Ag at 400 eV": -22.2, "Co_pv and Ag_pv at 400 eV": 9.5, "Co_sv_GW and Ag_sv_GW at 900 eV": 1.3}}, {"distance_Å": 1.8, "all_electrons_eV": 1.277, "VASP_eV": {"Co and Ag at 400 eV": 1.128, "Co_pv and Ag_pv at 400 eV": 1.514, "Co_sv_GW and Ag_sv_GW at 900 eV": 1.31}}, {"distance_Å": 2.0, "all_electrons_eV": -1.025, "VASP_eV": {"Co and Ag at 400 eV": -1.024, "Co_pv and Ag_pv at 400 eV": -0.973, "Co_sv_GW and Ag_sv_GW at 900 eV": -1.009}}, {"distance_Å": 2.2, "all_electrons_eV": -1.837, "VASP_eV": {"Co and Ag at 400 eV": -1.824, "Co_pv and Ag_pv at 400 eV": -1.816, "Co_sv_GW and Ag_sv_GW at 900 eV": -1.825}}]}, "notes_on_the_results": {"doubts": ["At 1.1, 1.3 Å a coupled-cluster amplitude is over 0.25, so one determinant describes the pair poorly, and MP2 and CCSD(T) are less sure there."]}, "run_times": ["a free atom's levels in PySCF, in r²SCAN and then Hartree–Fock, to choose its frozen core, 2 runs (1 atoms): 4 to 7 s each on 16 vCPUs (AMD EPYC).", "all-electron runs of a free atom in PySCF: a search of its configurations in r²SCAN, and then LDA, PBE0, ωB97M-V, Hartree–Fock, MP2 and CCSD(T), 2 runs (1 atoms): 135 to 148 s each on 16 vCPUs (AMD EPYC).", "all-electron runs of the pair at each distance in PySCF: a search of its configurations in r²SCAN, and then LDA, PBE0, ωB97M-V, Hartree–Fock, MP2 and CCSD(T) (2 atoms): 6,769 s on 32 vCPUs (Intel Xeon).", "a search of the pair's configurations, in all-electron Hartree–Fock in PySCF (2 atoms): 4,503 s on 16 vCPUs (Intel Xeon).", "all-electron runs of a free atom in PySCF, from each high-spin filling of its s and d orbitals: r²SCAN, LDA, PBE0, ωB97M-V, Hartree–Fock, MP2 and CCSD(T), 2 runs (1 atoms): 34 to 153 s each on 16 vCPUs (AMD EPYC, Intel Xeon).", "all-electron r²SCAN single points without spin in PySCF, of the pair and its atoms (2 atoms): 234 s on 16 vCPUs (Intel Xeon)."]}